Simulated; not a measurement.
{"formula": "Pd4Au3Sb", "space_group": "I4/mmm", "property": "Mössbauer parameters", "of": {"nucleus": "197Au"}, "method": {"name": "r²SCAN", "program": "dft", "known_error": "Those of linear gold(I) were 11 to 38% too small, and those of square-planar gold(III) up to 1.9 mm/s off, most of all where the measured one is near zero."}, "notes": ["Spin–orbit coupling is left out, which can move the gradients at and beside Au and Sb. In our tests it moved some heavy elements' by next to nothing, and Bi's in Bi₂Se₃ by over half."], "caution": "The crystal's structure or ground state is in some doubt; see the notes after the results.", "values": {"sites": {"Au1": {"isomer_shift_mm_per_s": null, "quadrupole_splitting_mm_per_s": -0.83, "Vzz_1e21_V_per_m2": -7.79, "asymmetry": 0, "Vzz_axis": "along c (towards a neighbouring Au)"}, "Au2": {"isomer_shift_mm_per_s": null, "quadrupole_splitting_mm_per_s": 0.16, "Vzz_1e21_V_per_m2": 1.55, "asymmetry": 0, "Vzz_axis": "along c (along its bonds to Au and Sb)"}}}, "structure": {"cell": {"a": 4.752, "c": 11.788}, "sites": [["Pd", "8g", 0, 0.5, 0.1218], ["Au", "2a", 0, 0, 0], ["Au", "4e", 0, 0, 0.2465], ["Sb", "2b", 0, 0, 0.5]], "relaxed_in": "r²SCAN", "starting_structure": "a calculated one from the Alexandria database"}, "ground_state": {"method": "r²SCAN", "program": "dft", "energy_above_hull_meV_per_atom": 40, "magnetic_order": "none"}, "notes_on_the_results": {"notes": ["The parameters are for atoms at rest. Velocities are for the γ ray of 77.3 keV. The splitting has the sign of eQVzz, for the ground level's tabulated quadrupole moment Q of +547 mb (Stone, IAEA, INDC(NDS)-0833, 2021). A site's number counts its element's sites in the structure's order.", "At Au1 the isomer shift comes out as +0.04 mm/s.", "At Au2 the isomer shift comes out as +0.60 mm/s.", "By Löwdin's projections in the DFT code, Au1's d orbitals hold 9.75 electrons, and dxy + dx²−y² − (dxz + dyz)/2 − dz² is −0.01, with z along the axis of Vzz; Au2's d orbitals hold 9.75 electrons, and dxy + dx²−y² − (dxz + dyz)/2 − dz² is +0.03, with z along the axis of Vzz. These counts move charge from anions to cations, so they compare only between sites with like neighbours, and to about 0.03 electron. A positive imbalance makes Vzz more positive, but uneven p orbitals, which aren't counted, often outweigh it.", "The isomer shift is against a source in Pt, from the density at the nucleus by a straight line that is fitted to the measured shifts of 12 sites. It misses those by nearly a fifth of their range, so the shift isn't given as a value.", "The remaining notes are on the crystal's structure and ground state.", "The crystal's relaxation moved far from the starting structure."]}, "run_times": {"this_property": ["r²SCAN single point with electric field gradients (8 atoms, 3,087 k-points): 3.3 min on 4 vCPUs (Intel Xeon).", "r²SCAN single point with electric field gradients on a coarser k-mesh as a check (8 atoms, 1,600 k-points): 25 s on 4 vCPUs (Intel Xeon).", "r²SCAN single point (8 atoms, 864 k-points): 47 s on 4 vCPUs (Intel Xeon).", "Together these used 18 vCPU-minutes."]}}